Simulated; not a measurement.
{"formula": "LiBePO4", "space_group": "I-4", "property": "effective masses", "method": {"name": "r²SCAN without spin–orbit coupling or phonons, as the bare bands' conductivity masses, averaged over each edge's carriers at 300 K", "program": "The DFT code and BoltzTraP2 26.3.1", "known_error": "We have no test on bands as narrow as its holes', whose masses depend strongly on the functional, and whose real carriers often hop as small polarons, while in our tests the electrons' masses of 12 semiconductors were 8% off HSE06's."}, "notes": ["A carrier's mass is the harmonic mean over directions.", "The distance to the next band is the least at one k-point, among the states within 0.1 eV of the edge.", "Coordinates of k are in the reciprocal axes of the conventional cell.", "The remaining notes are on the crystal's structure and ground state.", "The gap in r²SCAN is typically 20 to 30% too narrow, by our tests."], "values": {"electron_mass_mₑ": 0.59, "electron_masses_by_direction_mₑ": {"in the ab plane": 0.58, "along c": 0.61}, "electron_density_of_states_mass_mₑ": 0.58, "effective_density_of_conduction_states_at_300_K_per_cm3": 1.1e+19, "conduction_bottom_at": "Γ", "distance_to_the_next_conduction_band_eV": 1.2, "hole_mass_mₑ": 7.2, "hole_masses_by_direction_mₑ": {"in the ab plane": 6.4, "along c": 9.4}, "hole_density_of_states_mass_mₑ": 23, "effective_density_of_valence_states_at_300_K_per_cm3": 2.8e+21, "valence_top_at": "near k = (0.07, 0.27, 1)", "distance_to_the_next_valence_band_eV": 0.0}, "structure": {"cell": {"a": 4.409, "c": 7.102}, "sites": [["Li", "2a", 0, 0, 0], ["Be", "2b", 0, 0, 0.5], ["P", "2c", 0, 0.5, 0.25], ["O", "8g", 0.163, 0.2655, 0.3743]], "relaxed_in": "r²SCAN", "starting_structure": "a calculated one from the Alexandria database"}, "ground_state": {"method": "r²SCAN", "program": "dft", "energy_above_hull_meV_per_atom": 23, "magnetic_order": "none"}, "notes_on_the_results": {"notes": ["The remaining notes are on the crystal's structure and ground state.", "The crystal lies 23 meV per atom above another structure of this formula, one built by analogy with a form of LiZnPO₄, in space group R3."]}, "run_times": {"this_property": ["r²SCAN single point with band energies, 6 runs (7 atoms, 5×5×5 k-mesh): from 6 s (bands at 1 k-point) to 18 s (bands at 320 k-points) on 4 vCPUs (Intel Xeon), summing to 69 s.", "BoltzTraP2, band interpolation and Boltzmann transport (7 atoms, 3 bands, 562 irreducible k-points): 13 s on 4 vCPUs (AMD EPYC).", "Together these used 5.5 vCPU-minutes."]}}